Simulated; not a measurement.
{"formula": "Nb6RuPd", "space_group": "Pm-3", "property": "surface energy and work function", "of": {"face": "(1 1 1)", "terminations": ["Pd, with 3 Nb at 0.74 Å beneath it as cut", "3 Nb, with Ru at 0.75 Å beneath it as cut"]}, "method": {"name": "r²SCAN on a slab", "program": "dft", "known_error": "In our r²SCAN tests, work functions were 0.2 eV too low on average and up to 0.7 (37 faces of 16 crystals), and five elements' mean surface energies within 21% of measurement; compounds' are untested."}, "notes": ["The surface stress is rough: in our test on one face of a metal, it went from 0.8 to 1.9 N/m with the mesh and the thickness.", "The cut breaks 32.5 Nb–Nb (2.55 to 3.16 Å), 13.0 Nb–Pd (2.89 Å) and 13.0 Nb–Ru (2.88 Å) bonds per nm², for the two new faces together.", "The slab's two sides differ, so its energy and stress are their means, and any pair of numbers is in the order of the terminations.", "The slab is bare and stoichiometric. A learned potential (PET-OMat) chose its cut and starting positions, from which r²SCAN relaxed it, with its middle held. A reconstruction may have been missed, and no other thickness was tried."], "values": {"mean_surface_energy_J_per_m2": 2.65, "work_function_eV": [3.71, 3.65], "mean_tensile_surface_stress_averaged_over_directions_N_per_m": 3.3, "outer_atoms_move_out_from_slab_middle_A": [{"Pd": -0.29}, {"Nb": -0.17}]}, "structure": {"cell": {"a": 5.159}, "sites": [["Nb", "6f", 0.2471, 0, 0.5], ["Ru", "1a", 0, 0, 0], ["Pd", "1b", 0.5, 0.5, 0.5]], "relaxed_in": "r²SCAN", "starting_structure": "a calculated one, made by putting other elements into a structure from the Materials Project or the Crystallography Open Database and relaxing it with the learned potential PET-OMat", "slab": {"atoms": 32, "thickness_A": 11.9, "surface_cell": {"a": 7.3, "b": 7.3, "gamma": 60.0}}}, "ground_state": {"method": "r²SCAN", "program": "dft", "energy_above_hull_meV_per_atom": 15, "magnetic_order": "none"}, "notes_on_the_results": {"notes": ["Another cut of this face gives 2.65 J/m²."]}, "run_times": {"this_property": ["The learned potential PET-OMat, first guess at the structure, which DFT may not use (8 atoms): 10 s on 4 vCPUs (AMD EPYC).", "The learned potential PET-OMat, screening and relaxations of candidate slabs, 3 runs (at most 112 atoms): from 46 s (1 face) to 2.1 min (9 faces) on 16 vCPUs (AMD EPYC), summing to 3.7 min.", "r²SCAN relaxation in a fixed cell (24 atoms, 49 k-points, cell with vacuum, 6 steps): 2.0 min on 4 vCPUs (Intel Xeon 6975P-C).", "r²SCAN relaxation in a fixed cell, 4 runs (cell with vacuum): from 57 s (32 atoms, 25 k-points, 6 steps) to 2.0 min (48 atoms, 28 k-points, 7 steps) on 16 vCPUs, summing to 5.9 min.", "r²SCAN relaxation in a fixed cell (64 atoms, 15 k-points, cell with vacuum, 7 steps): 8 s on one H100 GPU.", "r²SCAN single point, 9 runs: from 42 s (8 atoms, 1,573 k-points) to 12 min (48 atoms, 66 k-points, cell with vacuum) on 4 vCPUs, summing to 31 min.", "r²SCAN single point, 3 runs (cell with vacuum): from 41 s (32 atoms, 64 k-points) to 3.2 min (64 atoms, 40 k-points) on 16 vCPUs, summing to 4.7 min.", "Together these used 6.0 vCPU-hours and 8 s of an H100.", "These runs were for 6 cuts of its faces together."]}}